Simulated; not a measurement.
{"formula": "YInS3", "space_group": "R-3", "property": "band gap", "method": {"name": "HSE06, without phonons or spin–orbit coupling, but for the values that name the coupling", "program": "dft", "known_error": "In our tests on 150 semiconductors to which it gave 1 to 4 eV, HSE06 missed the measured gap by 0.3 eV on average, and was up to about 1 eV too narrow in ionic ones."}, "notes": ["HSE06's band edges were sought on its k-mesh, at points where the ground state's bands lie at or near their edges, and where its own levels pointed to a narrower gap. So a place that symmetry doesn't fix is usually taken from those bands, and is only rough.", "Coordinates of k are in the reciprocal axes of the conventional cell."], "values": {"band_gap_eV": 2.8, "gap_type": "indirect", "valence_top_at": "near k = (0.43, −0.15, 0.18)", "conduction_bottom_at": "near k = (0.33, 0.35, 0.02)", "least_direct_gap_eV": 2.94, "least_direct_gap_at": "near k = (0.33, 0.29, 0.65)", "band_gap_with_spin_orbit_eV": 2.8}, "structure": {"cell": {"a": 6.754, "c": 18.074}, "sites": [["Y", "6c", 0, 0, 0.1485], ["In", "6c", 0, 0, 0.35], ["S", "18f", 0.0102, 0.3089, 0.2522]], "relaxed_in": "r²SCAN", "starting_structure": "a calculated one from the Alexandria database"}, "ground_state": {"method": "r²SCAN", "program": "dft", "energy_above_hull_meV_per_atom": 47, "band_gap_eV": 2.25, "magnetic_order": "none"}, "notes_on_the_results": {"notes": ["At their nearest, the two edges' k-points lie 0.25 Å⁻¹ apart.", "Spin–orbit coupling doesn't change the gap in r²SCAN on this structure, and so is taken not to change HSE06's."]}, "run_times": {"this_property": ["HSE06 single point with band energies (10 atoms, 50 k-points, bands at 5 k-points): 20 s on 16 vCPUs (AMD EPYC).", "r²SCAN+SOC single point with band energies (10 atoms, 50 k-points, with a search for the band edges over many further k-points): 8 s on 16 vCPUs (AMD EPYC).", "Together these used 7.5 vCPU-minutes.", "Of these, the runs added for a study of the band edges with spin–orbit coupling (methods run: r²SCAN+SOC) used 2.1 vCPU-minutes.", "A calculation may also rest on runs that weren't added for it."]}}